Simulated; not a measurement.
{"formula": "Mn2Pd4Pt3", "space_group": "C2/m", "property": "altermagnetism and spin splitting", "method": {"name": "r²SCAN", "program": "dft", "known_error": "Its classing of a given order agreed with a second analysis for all 137 antiferromagnets in our tests, so it is as sure as the calculated order and structure."}, "notes": ["In the calculated order, spins are opposed in all of the Mn–Mn pairs at 3.89 Å and in none at 3.94 Å. The real crystal's pattern can be another.", "The values leave out spin–orbit coupling.", "The remaining notes are on the crystal's structure and ground state.", "r²SCAN can give a metal moments that are too large, or that the real one lacks, and can choose the wrong order."], "values": {"is_altermagnet": false, "largest_spin_moment_within_a_sphere_μB": 4.13}, "structure": {"cell": {"a": 8.696, "b": 3.944, "c": 8.253, "beta": 107.93}, "sites": [["Mn", "4i", 0.335, 0, 0.7783], ["Pd", "4i", 0.0045, 0, 0.6685], ["Pd", "4i", 0.3328, 0, 0.1084], ["Pt", "2a", 0, 0, 0], ["Pt", "4i", 0.3317, 0, 0.4472]], "relaxed_in": "r²SCAN", "starting_structure": "a calculated one from the Alexandria database"}, "ground_state": {"method": "r²SCAN", "program": "dft", "energy_above_hull_meV_per_atom": 34, "magnetic_order": "antiferromagnetic"}, "notes_on_the_results": {"notes": ["It isn't an altermagnet, since an inversion takes one spin's atoms to the other's, which makes the two spins' bands the same at every k-point. None of the orders that were searched is one."]}}